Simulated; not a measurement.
{"formula": "Co5Ir", "space_group": "Pmmn", "property": "magnetocrystalline anisotropy and orbital moments", "method": {"name": "r²SCAN with spin–orbit coupling, in the projected form, by second variation, summed by tetrahedra, without the spins' canting", "program": "dft", "known_error": "On 20 ferromagnetic metals in our tests, given their measured structures and orders, it had the measured easy direction for 16 and the anisotropy constant within a factor of two for 10, but another order can reverse its sign. r²SCAN has no unique form for spins that can tilt. On 60 random magnets with small cells, in the DFT code but with smearing, older PAW data and coarser k-meshes, the spin–orbit part in its multicollinear form, which we trust less, differed from the projected form's by a median of 21%, and had the other sign for 6."}, "notes": ["The anisotropy field is 2K/M, the magnetic hardness is √(K/μ₀M²), and the bound on the energy product is for a coercivity as large as that field.", "With so heavy an element, second variation can be a third off a self-consistent result.", "The anisotropy is for 0 K, and includes the dipolar energy. We haven't tested the orbital moments against measurements.", "An element's sites are numbered as they come in the structure.", "The remaining notes are on the crystal's structure and ground state.", "The magnetic orders were compared without spin–orbit coupling, which is strong on Ir, and can change which is lowest.", "r²SCAN can give a metal moments that are too large, or that the real one lacks, and can choose the wrong order."], "structure": {"origin_choice": 2, "cell": {"a": 3.587, "b": 7.627, "c": 5.1}, "sites": [["Co", "2a", 0.25, 0.25, 0.124], ["Co", "4e", 0.25, 0.5814, 0.1189], ["Co", "4e", 0.25, 0.5834, 0.6339], ["Ir", "2a", 0.25, 0.25, 0.6234]], "relaxed_in": "r²SCAN", "starting_structure": "a calculated one from the Alexandria database"}, "values": {"anisotropy_constant_MJ_per_m3": 1.39, "anisotropy_energy_meV_per_magnetic_atom": 0.12, "easy_axis": "b", "hard_axis": "a", "direction_is_clear_of_the_k_point_error": true, "anisotropy_field_T": 2.0, "magnetic_hardness_parameter": 0.76, "bound_on_the_energy_product_kJ_per_m3": 604, "spin_magnetisation_T": 1.74, "orbital_moments_μB": {"spins along b": {"Co1": 0.074, "Co2": 0.08, "Co3": 0.087, "Ir": 0.14}, "spins along c": {"Co1": 0.086, "Co2": 0.081, "Co3": 0.083, "Ir": 0.138}}}, "ground_state": {"method": "r²SCAN", "program": "dft", "energy_above_hull_meV_per_atom": null, "magnetic_order": "ferromagnetic"}, "notes_on_the_results": {"notes": ["Spin–orbit coupling is added to the collinear state by second variation. In r²SCAN the spin moments within atomic spheres are Co1 2.03, Co2 2.01, Co3 2.03, Ir 0.84 μB. The magnetic atoms are taken to be those of Co1, Co2 and Co3.", "The easiest direction is b. Spins along c cost 0.121 meV per magnetic atom more, and along a, the hardest, 0.253. The barrier between the first two is K = 1.39 MJ/m³, to within about 0.19 from the k-points and how they are summed.", "In meV per magnetic atom, the energy along c less that along b is made of +0.119 from spin–orbit coupling in second variation with smearing, +0.001 from removing the smearing and +0.001 from the dipolar fields between the atoms (without a sample's shape). Half the change in each element's spin–orbit energy is Co −0.062, Ir +0.179. That splits what two elements cause together equally between them, and would add up to the first part if second order were exact.", "Orbital moments are means over a site's atoms, projected on orthogonalised (Löwdin) atomic orbitals, in second variation, and positive where parallel to the atom's spin.", "The dipolar part is summed over the spin density of the run without spin–orbit coupling. It leaves out each atom's field on itself, taking an atom to be all the points that lie nearest to it.", "In its projected form, r²SCAN sees the spin density only along the direction that is being tested, so a tilt of the spins away from that direction has no exchange field. Symmetry lets the spins cant when they lie along some of these directions. The projected form leaves out the energy of that canting, which can exceed the whole anisotropy, and reverse its sign.", "The finest k-mesh has 9,720 points. The directions' energies are summed on it by tetrahedra, which have no smearing but converge more slowly with the k-mesh. The density, the spin and orbital moments and the elements' shares have a Gaussian smearing of 0.1 eV. The PAW data and the cutoff, of 627 eV, are the defaults of the DFT code.", "The remaining notes are on the crystal's structure and ground state.", "The energy above the hull isn't given."]}, "run_times": {"this_property": ["r²SCAN single point (12 atoms, 360 k-points, spin-polarised): 39 s on 8 vCPUs (Intel Xeon).", "NumPy and SciPy, dipolar sum over the spin density: 5 s on 8 vCPUs (Intel Xeon).", "r²SCAN single point with force-theorem magnetic anisotropy, continued from the converged state, 2 runs (12 atoms, 360 k-points, spin-polarised): 5.5 min (2,880-point k-mesh for the non-self-consistent bands) and 12 min (9,720-point k-mesh for the non-self-consistent bands) on 8 vCPUs (Intel Xeon).", "Together these used 2.4 vCPU-hours."]}}